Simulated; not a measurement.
{"material": "ZrO2 with Al on 6.25% of the cation sites, Y on 6.25% of the cation sites and compensating vacancies on 3.12% of the O sites, stress-free", "wanted": "its permittivity, stiffness and piezoelectric constants", "series": ["Fluorite oxides with 2 Al on cation sites, 2 Y on cation sites and 2 anion vacancies, in a cell of 32 formula units, stress-free: the host changes", "ZrO2 with n Al on cation sites, n Y on cation sites and n anion vacancies, in a cell of 32 formula units, stress-free: the number n changes", "ZrO2 with 2 Al on cation sites, 2 X on cation sites and 2 anion vacancies, in a cell of 32 formula units, stress-free: the element X changes"], "method": "Plane-wave PAW DFT in our DFT code, at 0 K, in a neutral periodic cell of 32 formula units, Zr28Al2Y2O62, with a smooth cutoff centred at 570 eV (510 in HSE06). Structures were searched with the learned potential PET-MAD, and relaxed on the forces of r²SCAN+rVV10. The cations are in one fixed quasi-random arrangement. Vacancies and guest anions are on the lowest sites that a search of each stress-free phase found. The search for the tetragonal phase leans against forms in which Hf and Zr lose their eighth bond, so such a form can lie lower. The cell's edges are relaxed and its angles held, but for the monoclinic one. Values in r²SCAN, PBEsol, LDA and HSE06 are each relaxed again in that functional, on its own lattice. Gaps are between the last filled and the first empty level on four k-points that include Γ, after a search for lower electronic states. Optical permittivities and Born charges are by perturbation theory, on k-points that our DFT code refines. The ions' harmonic response, the stiffness and the Berry phases are by finite differences on the k-point (¼, ¼, ¼), and in HSE06 on those four points.", "definitions": "Permittivities are relative and at fixed strain, stiffnesses are at fixed field, and piezoelectric constants are the proper ones. All are those of one domain, with no part from moving walls, hopping defects or a change of phase. Axes 1, 2 and 3 are x, y and z, which lie along or near each cell's a, b and c. In the polar phase a is the long axis, and c points along the polarisation as counted from the fluorite structure. The tetragonal phase has a cell like the fluorite's, and its fourfold axis is that of its largest shift, which is usually a. d33f is along c, with the plane across it clamped. A mean is a third of the trace. The effective polar frequency is that at which one vibration with all the Born charges' strength would give the ions' part of the permittivity. The shifts are means along axis 3, for a field or a strain along it, and linearity is tested only there. Coordinations are Hoppe's effective ones.", "known_errors": ["Mean errors of r²SCAN+rVV10 against measurements at room temperature, with marks that were set beforehand: monoclinic and polar fluorites' static permittivity, 17% on 4 values (mark 25%); bulk yttria-stabilised zirconia's static permittivity, 21% on 4 values (mark 20%) and 44% on 1 change with doping, which misses; doped tetragonal and cubic films' static permittivity, 41% on 6 values (mark 25%), which misses; yttria-stabilised zirconia's optical permittivity, 9% on 1 value (mark 10%).", "For HfO2 and its alloys alone, the sizes were off by these amounts: static permittivity −31 to +145% (8 values).", "For ZrO2 and its alloys alone, the sizes were off by these amounts: static permittivity −11 to +27% (6 values); optical permittivity +9% (1 value).", "Laboratories differ by up to about half on these permittivities. Stiffnesses, piezoelectric constants, strained films and uncompensated vacancies weren't checked against measurements.", "Against denser k-meshes, in one or two doped cells, the semilocal permittivities, stiffnesses and e33 moved by 0.2% at most, and the shears' e by under 2%, but the one k-point splits tetragonal HfO2's two equal principal values by up to 6%.", "In 16 polar cells VASP, along our DFT code's patterns of shifts, differed on average by 2.9% in the ions' part of ε33, 3.7% in e33 and 0.6% in C33.", "In 3 doped hafnias, the standard deviation between two or three quasi-random arrangements was 0 to 2% in the monoclinic phase's mean static permittivity, 1 to 5% in the polar one's, 18 to 39% in the tetragonal one's and 7 to 43% in e33.", "In 5 doped zirconias, the standard deviation between two or three quasi-random arrangements was 0 to 1% in the monoclinic phase's mean static permittivity, 1 to 10% in the polar one's, 2 to 7% in the tetragonal one's and 3 to 32% in e33."], "doubts": ["Some of these results are doubtful; see the notes after them."], "phases": {"polar orthorhombic (Pca2₁)": {"mean_static_permittivity": {"r²SCAN+rVV10": 25.1, "r²SCAN": 26.0, "PBEsol": 26.3, "LDA": 24.9, "HSE06": 25.2}, "static_permittivity_11_22_33": {"r²SCAN+rVV10": [19.9, 26.9, 28.6], "r²SCAN": [20.4, 28.2, 29.5], "PBEsol": [21.1, 28.6, 29.3], "LDA": [19.9, 26.7, 28.2], "HSE06": [19.8, 27.3, 28.6]}, "mean_optical_permittivity": {"r²SCAN+rVV10": 4.83, "r²SCAN": 4.8, "PBEsol": 5.26, "LDA": 5.26, "HSE06": 4.48}, "e33_C_per_m2": {"r²SCAN+rVV10": -1.96, "r²SCAN": -1.79, "PBEsol": -1.89, "LDA": -2.19, "HSE06": -1.72}, "e31_C_per_m2": {"r²SCAN+rVV10": -1.61, "r²SCAN": -1.82, "PBEsol": -1.54, "LDA": -1.17, "HSE06": -1.96}, "e32_C_per_m2": {"r²SCAN+rVV10": -1.63, "r²SCAN": -1.63, "PBEsol": -1.57, "LDA": -1.56, "HSE06": -1.61}, "e15_C_per_m2": {"r²SCAN+rVV10": -0.2, "r²SCAN": -0.25, "PBEsol": -0.21, "LDA": -0.12, "HSE06": -0.28}, "e24_C_per_m2": {"r²SCAN+rVV10": 0.78, "r²SCAN": 0.8, "PBEsol": 0.8, "LDA": 0.85, "HSE06": 0.71}, "d33_pm_per_V": {"r²SCAN+rVV10": -4.4, "r²SCAN": -3.5, "PBEsol": -4.3, "LDA": -5.8, "HSE06": -3.1}, "d31_pm_per_V": {"r²SCAN+rVV10": -3.4, "r²SCAN": -4.9, "PBEsol": -3.3, "LDA": -1.0, "HSE06": -5.8}, "d32_pm_per_V": {"r²SCAN+rVV10": -1.9, "r²SCAN": -1.8, "PBEsol": -1.9, "LDA": -1.9, "HSE06": -1.6}, "d15_pm_per_V": {"r²SCAN+rVV10": -3.9, "r²SCAN": -5.5, "PBEsol": -4.2, "LDA": -2.3, "HSE06": -6.6}, "d24_pm_per_V": {"r²SCAN+rVV10": 10.4, "r²SCAN": 10.9, "PBEsol": 11.3, "LDA": 11.7, "HSE06": 9.2}, "d33f_pm_per_V": {"r²SCAN+rVV10": -5.88, "r²SCAN": -5.29, "PBEsol": -5.87, "LDA": -6.72, "HSE06": -4.91}, "C11_C22_C33_GPa": {"r²SCAN+rVV10": [304, 363, 343], "r²SCAN": [284, 359, 345], "PBEsol": [295, 349, 330], "LDA": [326, 369, 340], "HSE06": [276, 368, 356]}, "C23_C13_C12_GPa": {"r²SCAN+rVV10": [122, 100, 131], "r²SCAN": [121, 91, 120], "PBEsol": [120, 99, 129], "LDA": [128, 116, 148], "HSE06": [122, 85, 115]}, "C44_C55_C66_GPa": {"r²SCAN+rVV10": [73, 55, 98], "r²SCAN": [72, 48, 93], "PBEsol": [69, 52, 94], "LDA": [72, 59, 103], "HSE06": [74, 45, 92]}, "Hill_bulk_and_shear_moduli_GPa": {"r²SCAN+rVV10": [189, 85], "r²SCAN": [181, 82], "PBEsol": [184, 81], "LDA": [200, 87], "HSE06": [179, 82]}, "gap_eV": {"r²SCAN+rVV10": 3.79, "r²SCAN": 3.88, "PBEsol": 3.39, "LDA": 3.31, "HSE06": 5.03}, "lattice_constants_A": {"r²SCAN+rVV10": [5.276, 5.072, 5.087], "r²SCAN": [5.296, 5.082, 5.102], "PBEsol": [5.263, 5.062, 5.077], "LDA": [5.213, 5.027, 5.037], "HSE06": [5.282, 5.066, 5.089]}, "what_explains_them_in_r²SCAN+rVV10": {"volume_per_cation_site_A3": 34.03, "density_g_per_cm3": 5.76, "by_element": {"Al": {"coordination": 5.3, "bond_A": 1.918, "bader_charge_e": 2.59, "mean_born_charge_e": 3.29, "shift_against_O_pm_per_MV_per_cm": 0.61, "shift_against_O_pm_per_percent_of_strain": -0.85}, "Zr": {"coordination": 6.4, "bond_A": 2.133, "bader_charge_e": 2.68, "mean_born_charge_e": 5.28, "shift_against_O_pm_per_MV_per_cm": 1.09, "shift_against_O_pm_per_percent_of_strain": -1.39}, "Y": {"coordination": 6.2, "bond_A": 2.251, "bader_charge_e": 2.23, "mean_born_charge_e": 4.01, "shift_against_O_pm_per_MV_per_cm": 0.92, "shift_against_O_pm_per_percent_of_strain": -1.3}, "O": {"coordination": 3.2, "bond_A": 2.119, "bader_charge_e": -1.37, "mean_born_charge_e": -2.62}}, "largest_shear_stress_that_the_held_shape_leaves_GPa": 1.2, "anions'_mean_polar_shift_A": 0.234, "vacancies'_and_guest_anions'_sites": [{"what": "anion vacancy", "bonded_sites": ["Al", "Zr", "Zr"], "nearest_dopant_A": 2.0, "nearest_vacancy_A": 2.8}, {"what": "anion vacancy", "bonded_sites": ["Al", "Y", "Zr", "Zr"], "nearest_dopant_A": 2.2, "nearest_vacancy_A": 2.8}], "effective_polar_frequency_per_cm": 294, "ions'_part_of_the_permittivity_33": {"linear": 23.8, "between fields of ±1 MV/cm": 23.9}, "with_the_ions_clamped": {"e33_C_per_m2": 0.57, "C33_GPa": 410}, "ions'_part_of_e33_C_per_m2": {"linear": -2.52, "between strains of ±0.5%": -2.53}}}, "tetragonal (P4₂/nmc)": {"mean_static_permittivity": {"r²SCAN+rVV10": 32.5, "r²SCAN": 33.8, "PBEsol": 36.6, "LDA": 31.9, "HSE06": 32.8}, "static_permittivity's_principal_values": {"r²SCAN+rVV10": [26.0, 33.1, 38.3], "r²SCAN": [26.2, 35.0, 40.3], "PBEsol": [28.3, 38.0, 43.6], "LDA": [28.6, 31.0, 36.0], "HSE06": [25.9, 33.6, 38.9]}, "mean_optical_permittivity": {"r²SCAN+rVV10": 4.91, "r²SCAN": 4.88, "PBEsol": 5.36, "LDA": 5.35, "HSE06": 4.56}, "Hill_bulk_and_shear_moduli_GPa": {"r²SCAN+rVV10": [189, 72]}, "gap_eV": {"r²SCAN+rVV10": 4.37, "r²SCAN": 4.36, "PBEsol": 3.9, "LDA": 3.91, "HSE06": 5.54}, "lattice_constants_A": {"r²SCAN+rVV10": [5.104, 5.138, 5.079], "r²SCAN": [5.115, 5.162, 5.091], "PBEsol": [5.09, 5.121, 5.067], "LDA": [5.054, 5.06, 5.032], "HSE06": [5.099, 5.143, 5.074]}, "share_of_Hf_and_Zr_with_eight_bonds_of_those_that_vacancies_allow": {"r²SCAN+rVV10": 0.81, "r²SCAN": 0.71, "PBEsol": 0.9, "LDA": 0.9, "HSE06": 0.71}, "what_explains_them_in_r²SCAN+rVV10": {"volume_per_cation_site_A3": 33.31, "density_g_per_cm3": 5.886, "by_element": {"Al": {"coordination": 4.0, "bond_A": 1.834, "bader_charge_e": 2.58, "mean_born_charge_e": 3.2, "shift_against_O_pm_per_MV_per_cm": 1.14}, "Zr": {"coordination": 6.7, "bond_A": 2.15, "bader_charge_e": 2.69, "mean_born_charge_e": 5.35, "shift_against_O_pm_per_MV_per_cm": 1.33}, "Y": {"coordination": 7.7, "bond_A": 2.33, "bader_charge_e": 2.27, "mean_born_charge_e": 3.99, "shift_against_O_pm_per_MV_per_cm": 0.87}, "O": {"coordination": 3.2, "bond_A": 2.128, "bader_charge_e": -1.37, "mean_born_charge_e": -2.65}}, "largest_shear_stress_that_the_held_shape_leaves_GPa": 0.9, "anions'_mean_tetragonal_shift_along_a_b_c_A": [0.14, 0.18, 0.09], "vacancies'_and_guest_anions'_sites": [{"what": "anion vacancy", "bonded_sites": ["Al", "Zr", "Zr", "Zr"], "nearest_dopant_A": 2.4, "nearest_vacancy_A": 5.3}, {"what": "anion vacancy", "bonded_sites": ["Zr", "Zr", "Zr", "Zr"], "nearest_dopant_A": 4.3, "nearest_vacancy_A": 5.3}], "effective_polar_frequency_per_cm": 254, "ions'_part_of_the_permittivity_33": {"linear": 32.4, "between fields of ±1 MV/cm": 32.6}}}, "monoclinic (P2₁/c)": {"mean_static_permittivity": {"r²SCAN+rVV10": 19.0, "r²SCAN": 19.4, "PBEsol": 19.9, "LDA": 18.8, "HSE06": 18.8}, "static_permittivity's_principal_values": {"r²SCAN+rVV10": [16.4, 19.8, 20.8], "r²SCAN": [16.8, 20.1, 21.3], "PBEsol": [17.1, 20.7, 21.8], "LDA": [16.2, 19.6, 20.5], "HSE06": [16.6, 19.3, 20.4]}, "mean_optical_permittivity": {"r²SCAN+rVV10": 4.67, "r²SCAN": 4.64, "PBEsol": 5.06, "LDA": 5.06, "HSE06": 4.32}, "Hill_bulk_and_shear_moduli_GPa": {"r²SCAN+rVV10": [166, 82]}, "gap_eV": {"r²SCAN+rVV10": 4.0, "r²SCAN": 4.03, "PBEsol": 3.54, "LDA": 3.53, "HSE06": 5.19}, "lattice_constants_A": {"r²SCAN+rVV10": [5.303, 5.163, 5.2], "r²SCAN": [5.329, 5.181, 5.203], "PBEsol": [5.293, 5.156, 5.192], "LDA": [5.24, 5.113, 5.159], "HSE06": [5.321, 5.176, 5.18]}, "what_explains_them_in_r²SCAN+rVV10": {"angles_deg": [90.0, 90.0, 99.3], "volume_per_cation_site_A3": 35.12, "density_g_per_cm3": 5.582, "by_element": {"Al": {"coordination": 5.2, "bond_A": 1.914, "bader_charge_e": 2.59, "mean_born_charge_e": 3.32, "shift_against_O_pm_per_MV_per_cm": 0.6}, "Zr": {"coordination": 6.5, "bond_A": 2.132, "bader_charge_e": 2.67, "mean_born_charge_e": 5.21, "shift_against_O_pm_per_MV_per_cm": 0.6}, "Y": {"coordination": 6.8, "bond_A": 2.262, "bader_charge_e": 2.24, "mean_born_charge_e": 3.93, "shift_against_O_pm_per_MV_per_cm": 0.47}, "O": {"coordination": 3.3, "bond_A": 2.121, "bader_charge_e": -1.36, "mean_born_charge_e": -2.59}}, "largest_shear_stress_that_the_held_shape_leaves_GPa": 1.1, "vacancies'_and_guest_anions'_sites": [{"what": "anion vacancy", "bonded_sites": ["Al", "Zr", "Zr"], "nearest_dopant_A": 2.1, "nearest_vacancy_A": 2.8}, {"what": "anion vacancy", "bonded_sites": ["Al", "Zr", "Zr"], "nearest_dopant_A": 2.0, "nearest_vacancy_A": 2.8}], "effective_polar_frequency_per_cm": 343, "ions'_part_of_the_permittivity_33": {"linear": 15.2, "between fields of ±1 MV/cm": 15.2}}}}, "changes": {"from": "ZrO2, stress-free", "the polar phase's mean static permittivity": {"r²SCAN+rVV10": 0.1, "r²SCAN": 0.2, "PBEsol": -0.1, "LDA": 0.4, "HSE06": 0.4, "methods_agree_on_the_sign": "too close to tell"}, "the polar phase's e33, in C/m²": {"r²SCAN+rVV10": -0.3, "r²SCAN": -0.31, "PBEsol": -0.33, "LDA": -0.41, "HSE06": -0.31, "methods_agree_on_the_sign": "yes"}, "the polar phase's d33 with its plane clamped, in pm/V": {"r²SCAN+rVV10": -1.45, "r²SCAN": -1.39, "PBEsol": -1.58, "LDA": -1.96, "HSE06": -1.35, "methods_agree_on_the_sign": "yes"}, "the tetragonal phase's mean static permittivity": {"r²SCAN+rVV10": -16.2, "r²SCAN": -23.0, "PBEsol": -14.9, "LDA": -8.3, "HSE06": -19.5, "methods_agree_on_the_sign": "yes"}, "the monoclinic phase's mean static permittivity": {"r²SCAN+rVV10": -0.8, "r²SCAN": -0.7, "PBEsol": -0.7, "LDA": -0.7, "HSE06": -0.4, "methods_agree_on_the_sign": "yes"}}, "r²SCAN+rVV10_structure_of_the_polar_phase": {"cell_A": [[10.553, 0.0, 0.0], [0.0, 10.144, 0.0], [0.0, 0.0, 10.175]], "fractional_positions": {"Al": "0.9704 0.0064 0.9830; 0.4453 0.4710 0.4753", "Zr": "0.9904 0.9915 0.5033; 0.0176 0.7659 0.7611; 0.0225 0.7645 0.2449; 0.9893 0.4895 0.9999; 0.9839 0.4910 0.4950; 0.0140 0.2612 0.7523; 0.0147 0.2493 0.2398; 0.7643 0.9953 0.7489; 0.7753 0.9946 0.2399; 0.7410 0.7622 0.9977; 0.7525 0.7670 0.4902; 0.7708 0.5010 0.2476; 0.7362 0.2609 0.9999; 0.7407 0.2468 0.4854; 0.4886 0.9957 0.0137; 0.4865 0.9866 0.5057; 0.5092 0.7705 0.7723; 0.5172 0.7501 0.2549; 0.4860 0.4921 0.0017; 0.5052 0.2473 0.7548; 0.2594 0.9922 0.7594; 0.2713 0.9862 0.2606; 0.2372 0.7593 0.0053; 0.2359 0.7518 0.5088; 0.2718 0.4935 0.7466; 0.2580 0.4936 0.2436; 0.2349 0.2511 0.9999; 0.2313 0.2513 0.5005", "Y": "0.7697 0.4990 0.7533; 0.5087 0.2615 0.2554", "O": "0.8629 0.8669 0.8735; 0.8915 0.8536 0.6229; 0.8732 0.8602 0.3666; 0.9069 0.8749 0.1157; 0.9336 0.6032 0.8349; 0.8058 0.5924 0.5615; 0.9345 0.5988 0.3247; 0.8258 0.6014 0.0785; 0.8734 0.3535 0.8780; 0.8803 0.3520 0.6183; 0.8576 0.3625 0.3681; 0.8866 0.3611 0.1238; 0.9324 0.0918 0.8202; 0.8147 0.0794 0.5685; 0.9324 0.0966 0.3313; 0.8255 0.0968 0.0659; 0.6137 0.9076 0.8782; 0.6322 0.8607 0.6260; 0.6205 0.8940 0.3771; 0.6457 0.8905 0.1264; 0.6744 0.6721 0.8264; 0.6819 0.6579 0.3300; 0.5717 0.6594 0.0734; 0.6088 0.3911 0.8643; 0.6007 0.3925 0.4436; 0.6384 0.4010 0.1288; 0.6845 0.1629 0.8189; 0.5765 0.1524 0.5842; 0.6900 0.1597 0.3172; 0.5757 0.1597 0.0681; 0.3654 0.8630 0.8860; 0.3850 0.8574 0.6359; 0.3705 0.8452 0.3852; 0.3972 0.8601 0.1344; 0.4320 0.5966 0.8273; 0.3481 0.5943 0.5685; 0.4398 0.5784 0.3236; 0.3247 0.5982 0.0783; 0.3614 0.3583 0.8709; 0.4004 0.3627 0.6209; 0.3470 0.3626 0.3762; 0.3799 0.3624 0.1176; 0.4252 0.0942 0.8374; 0.3212 0.0946 0.5861; 0.4307 0.0835 0.3410; 0.3240 0.0957 0.0873; 0.1063 0.9031 0.8934; 0.1367 0.8927 0.6334; 0.1203 0.8906 0.3842; 0.1574 0.8755 0.1420; 0.1879 0.6667 0.8196; 0.0716 0.6515 0.5806; 0.1849 0.6529 0.3345; 0.0784 0.6483 0.0809; 0.1177 0.3998 0.8704; 0.1406 0.3926 0.6205; 0.1034 0.3870 0.3691; 0.1353 0.3838 0.1203; 0.1819 0.1631 0.8195; 0.0660 0.1573 0.5755; 0.1810 0.1533 0.3259; 0.0673 0.1424 0.0648"}}, "notes_on_the_results": {"doubts": ["Of two searches for the stress-free polar phase, before any neutral vacancy was added, the less distorted cell was kept, which lay 13% of the way to another phase or variant. The other, at 38%, was 8 meV per formula unit lower in r²SCAN+rVV10.", "In r²SCAN and HSE06 the tetragonal cell has distorted with the cell's own period, and only 71% of the Hf and Zr that could have eight bonds keep them. That can halve its permittivity. The other methods are in a less distorted form."]}, "run_times": ["one phase's search with PET-MAD, and its r²SCAN+rVV10 relaxations in our DFT code, 6 runs (94 atoms): 563 to 4,703 s each on 8 vCPUs (AMD EPYC, Intel Xeon).", "r²SCAN+rVV10 relaxations and responses to fields and strains, for 3 phases, in our DFT code (94 atoms): 2,284 s on 16 vCPUs (AMD EPYC).", "the phases relaxed again in r²SCAN, in our DFT code, with steps from PET-MAD (94 atoms): 227 s on 8 vCPUs (Intel Xeon).", "r²SCAN relaxations and responses to fields and strains, for 3 phases, in our DFT code (94 atoms): 9,252 s on 8 vCPUs (Intel Xeon).", "the phases relaxed again in PBEsol, in our DFT code, with steps from PET-MAD (94 atoms): 126 s on 8 vCPUs (Intel Xeon).", "PBEsol relaxations and responses to fields and strains, for 3 phases, in our DFT code (94 atoms): 987 s on 16 vCPUs (AMD EPYC).", "the phases relaxed again in LDA, in our DFT code, with steps from PET-MAD (94 atoms): 168 s on 8 vCPUs (Intel Xeon).", "LDA relaxations and responses to fields and strains, for 3 phases, in our DFT code (94 atoms): 789 s on 16 vCPUs (AMD EPYC).", "HSE06 relaxations and responses to fields and strains, for 3 phases, in our DFT code (94 atoms): 11,795 s on 16 vCPUs (AMD EPYC)."]}